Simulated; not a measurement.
{"film": "amorphous In–Ga–Zn oxide (In:Ga:Zn = 4:1:1)", "defect": "a doubly ionised oxygen vacancy", "series": "Oxygen vacancies in whole cells of amorphous In–Ga–Zn oxides, from film to film", "method": "Plane-wave PAW DFT in our DFT code, at the one k-point (¼, ¼, ¼) and at the film's own fixed lattice. r²SCAN found the structures, with the middle of a smooth cutoff at 330 eV in the searches and then at 540 eV. HSE06, DD-PBE0 and HISS are single points at those structures, at 510 eV. DD-PBE0 has 1/ε∞ = 0.257 of exact exchange, by the film's calculated ε∞, and HISS is a double range-separated hybrid. An even number of electrons was relaxed without spin, and then tested for a lower magnetic state in r²SCAN, but not in the hybrids. \"HSE06, relaxed\" has each structure converged again in HSE06. The search alone was at the k-point (½, ½, ½). A site is named by the metals about its O in the perfect film. A vacancy's site is the O's place that is left over when all O are matched to those by the least movement. The vacancy was relaxed at every O, and again with each near O halfway into it. Further starts came from a learned potential, which relaxed nine hard shakes at every O, and annealed the 16 lowest sites for 16 ps at up to 900 K. The neutral vacancy was relaxed at every O and about the lowest ionised forms, with metals drawn together, but had no anneal of its own, which may raise the level. A neutral form counts only if it keeps its electrons, though one that gives them to the conduction band may lie lower. A minimum or a hop wasn't kept if its atoms that move over 0.5 Å (16 or more, for a neutral form) form a chain across the cell, and so join their own images. A glass can relax for good when it's disturbed. So at low or limiting minima the defect was undone and the film relaxed, and any gain of over 0.05 eV was added back there, and at each minimum that is nearer to that film than to the first. That test can miss a gain, so a low site may still owe some of its depth to one. It can also find a gain that a form hadn't taken, which puts that form too high. A vacancy's O was put back in its own place and in other holes, 24 of them for the lowest sites. A minimum's chain across the cell was counted from the first film. But once the search had ended, up to two refused minima of charge +2 were tested further, if they lay over 0.05 eV under the lowest and had no chain as counted from a film that had relaxed for good. Each was kept if it stayed that low after more tests for a gain, and also after allowing for its change against plain vacancies in a cell four times as large. A gain that those tests found was also added back at any kept minimum that is nearer to its film than to every earlier one. The table's energies are r²SCAN single points at 540 eV on the search's structures. An O's lowest minimum may also be one that the search for hops came upon, and the low sites were searched hardest. The cell's lowest were relaxed again at 540 eV. A linear fit of ours, of the hybrids' energies to interatomic distances, then picked any further minima of charge +2 that a hybrid might put under the lowest, and up to three of those were converged too. One was passed over if it lay in another relaxed film, or if its own or a neighbour's undoing showed a gain in r²SCAN, or by that fit one of over half its depth in a hybrid. No value is the fit's. A formation energy has the Fermi level at the same method's conduction edge, with the atoms at rest, counts O from ½O₂ and H from ½H₂, and has Kumagai and Oba's correction for a charge's images, as the mean over the cell's converged structures at that charge. The level is the Fermi level at which the lowest forms that were found at the two charges tie, wherever they lie in the cell. It's counted from that edge, so one in the gap is negative. Lengths, charges and harmonic wavenumbers are r²SCAN's. In, Ga and Zn count as bonded to O within 2.65, 2.35 and 2.5 Å, and to H within 2.45, 2.2 and 2.25. A bond to O is broken or made if it passes that by 0.15 Å on both sides.", "film's_making": "The film is modelled by 7 cubic, periodic and stoichiometric cells of 174 atoms, with no surface and no hydrogen of their own. A learned potential cooled each from a melt, at 10 K/ps from 1,900 to 700 K, at no pressure. 1 more of this film's cells was dropped for beginning to crystallise. r²SCAN relaxed the cells to zero pressure, though a cube keeps a shear stress of about 1 GPa, and aged them: it put a vacancy (neutral, and +2) or a proton at each O, or a hydride beside each metal atom, relaxed, undid that and relaxed again, and kept any form that was over 0.04 eV lower with no O–O or metal–metal bond. A wider search can still find lower ones. A sputtered or ALD film isn't made so, and its structure may differ.", "known_errors": "In six cells of different compositions, r²SCAN's search for the ionised vacancy went on with more starts at every O, about 65% more hops and a longer anneal at 1,000 K, which lowered the lowest site in two, by 0.05 and 0.15 eV (2 and 10% of the long-range barrier). None of those cells was of lowered density. A minimum that is nearer to several relaxed films than to the first takes the greatest of their gains, which may be too much. At the search's own sites every method takes r²SCAN's gain, which the lowest has in about a third of the cells. Some of a site's depth in a hybrid may be a gain of the film's that r²SCAN lacks. The remaining tests were of defects at single sites in such films. Forms in five compositions were relaxed again in cells eight times as large, in r²SCAN at the lower cutoff and with no new search. Some bare vacancies then gave their electrons to the band, and fell by 0.4 to 1.5 eV (30% of r²SCAN's gap or more), so the small cell can hold forms that a film wouldn't. They were all three neutral ones whose filled level lay within 0.3 eV of the conduction edge, three of 13 from there to 0.7, and seven of nine at +1 within 0.6, but none of 13 deeper forms. With electrons kept at the defect, 39 levels moved by 0.05 eV (root mean square; 4% of that gap), and 81 formation energies by 0.06, but 20 others, in which more than five atoms move over 0.5 Å, by 0.18 (15%). At the same structures, 16 r²SCAN levels differed in VASP by 0.04 eV, and 40 formation energies by 0.07 (root mean squares; 3 and 5% of the gap). From each method's conduction edge, 29 levels lay on average 0.57 eV higher in r²SCAN than in the RPA with G₀W₀'s edge, and 0.40 higher in HSE06 (19 and 14% of G₀W₀'s gap). DD-PBE0's and HISS's differed from the RPA's by 2 and 5% of it (root mean squares), though their gaps are 17% wider.", "lab_check": "We found no measured thermodynamic level or formation energy of this defect in an amorphous film, so those and their trends with composition are unchecked. In crystalline ZnO, each method makes the vacancy deep, with no stable +1 charge, as is observed. Its filled level's depth there was 32% (1.0 eV) less than its absorption peak's energy in HSE06, which misses our bar of 0.8 eV, and 9 to 11% less in DD-PBE0 and HISS. With no bar set, 53 neutral vacancies' filled levels in amorphous InGaZnO₄ were compared with the mean optical depths of states in two sorts of transistor, which were put down to vacancies only by comparison with DFT. On average HSE06's were 17 and 31% too shallow, DD-PBE0's 36 and 13% too deep, and HISS's within 15%. HSE06's gap of amorphous InGaZnO₄ is 21% under measured ones, and DD-PBE0's and HISS's are 8 to 9% over.", "cell": {"name": "cell 3", "atoms": "In48 Ga12 Zn12 O102", "side_Å": 13.18, "film's_density_g/cm³": 6.37, "defects_per_cm³": "4e+20"}, "table_in_r²SCAN": {"columns": "the O that was taken out and its metals; after a plain relaxation, the O whose place is vacant, the furthest move of an atom in Å and the energy; and the energy of the lowest minimum that was found with the first O's place vacant. Energies are in eV, over the table's lowest.", "rows": ["72 In4Zn 72 0.5 1.21 1.06", "73 In4 73 0.4 1.26 1.00", "74 InGaZn2 74 1.2 1.03 0.88", "75 In2Zn2 75 0.7 0.35 0.24", "76 In3Ga 76 0.6 0.77 0.77", "77 In3 77 0.5 1.54 1.52", "78 In3Zn 78 1.2 0.84 0.84", "79 In2Ga 79 0.5 1.46 1.26", "80 In4 80 1.1 1.69 1.67", "81 In2Zn2 81 0.5 1.72 1.72", "82 In2Ga 82 0.7 1.82 1.82", "83 In2GaZn 83 1.4 1.40 1.40", "84 In3Ga 84 0.5 1.06 1.06", "85 InGaZn 85 1.1 2.27 1.97", "86 In2Ga 86 1.0 0.28 0.28", "87 InZn3 87 1.1 0.76 0.56", "88 In3 88 0.7 1.16 1.09", "89 InGaZn2 89 1.3 3.07 3.07", "90 In3Ga 90 1.1 0.61 0.19", "91 In3Ga 91 0.5 0.87 0.86", "92 In3Ga 92 0.8 0.65 0.65", "93 In4 93 0.5 0.51 0.51", "94 In3Zn 127 2.6 0.83 1.20", "95 In2GaZn 95 1.5 1.33 1.01", "96 InGa2 96 1.5 0.65 0.65", "97 In3Ga 97 0.4 1.99 1.64", "98 In2Ga 98 1.2 0.83 0.55", "99 In3 99 1.7 0.27 0.21", "100 In2Ga 82 3.2 1.82 none", "101 In3Ga 101 1.5 0.28 0.28", "102 In2Ga 102 1.1 1.59 1.59", "103 In3Ga 103 1.0 1.80 1.80", "104 In3 104 0.6 0.96 0.79", "105 In2Ga 105 1.3 0.83 0.83", "106 Ga2Zn 106 1.1 1.13 0.29", "107 In2Zn2 107 0.7 1.17 0.36", "108 In2GaZn 166 1.9 1.00 0.72", "109 In3 109 1.0 0.71 0.64", "110 In3 110 1.3 1.86 1.86", "111 In3Zn 111 0.9 1.09 0.92", "112 In3Zn 112 0.4 1.67 1.33", "113 In2Ga 113 0.5 2.03 2.03", "114 In3Zn 114 0.5 2.44 2.44", "115 In2Zn 93 2.4 0.51 1.17", "116 In4 116 0.5 0.82 0.82", "117 In3 117 0.8 1.78 1.78", "119 In3Zn 119 0.9 1.28 1.28", "120 In4 93 2.6 0.51 none", "121 In2Ga 121 1.4 0.65 0.57", "122 In3Ga 155 1.5 0.84 none", "123 In3 123 0.9 0.46 0.39", "124 In3Zn 124 1.0 1.22 0.86", "125 In3Zn 125 1.3 1.77 1.77", "126 In3Zn 126 0.3 2.25 2.25", "127 In4 127 0.5 0.83 0.82", "128 In3Zn 128 1.2 0.98 0.79", "129 In2Ga 129 1.4 1.15 1.15", "130 In3Zn 130 0.9 1.50 1.50", "131 In2GaZn 131 0.9 1.80 1.58", "132 In4 132 1.3 0.34 0.23", "133 In4 133 0.7 1.04 1.04", "134 In2Ga2 134 1.3 1.12 0.88", "135 In3Zn 135 0.7 1.32 1.32", "136 InGaZn 136 0.9 2.15 2.08", "137 In2Ga2 137 1.0 1.93 1.93", "138 In3Zn 138 1.0 0.84 0.82", "139 In3Ga 139 0.7 1.08 0.81", "140 In2Ga2 140 0.8 1.69 0.90", "142 In3Zn 142 0.4 1.76 1.76", "143 In3 143 1.3 0.83 0.30", "144 In4 144 0.3 1.78 1.78", "145 In3 145 0.7 1.16 1.16", "146 In3Ga 146 1.1 0.00 0.00", "147 In2Ga 147 0.5 1.45 1.42", "148 InZn2 148 0.5 1.73 0.12", "149 InGaZn2 149 1.2 1.44 1.34", "150 In3 150 1.2 2.13 1.56", "151 In2Ga 151 1.3 1.95 1.87", "152 In3Zn 143 1.7 0.84 1.68", "153 In4 153 0.8 1.47 1.47", "154 In3Ga 154 1.1 2.78 2.78", "155 In2Ga 155 0.7 1.88 0.84", "156 In3Zn 156 0.8 0.83 0.40", "157 In3Zn 157 1.0 1.08 0.61", "158 In4 158 0.5 1.39 0.68", "159 In2Ga 159 1.1 1.34 1.34", "160 In3Ga 160 1.6 0.40 0.37", "161 In3Zn 161 0.7 1.72 1.70", "162 In2Ga 162 1.2 1.29 1.16", "163 In4 163 0.5 0.75 0.75", "164 In3Zn 111 2.7 1.26 1.75", "165 In3Ga 165 1.4 0.93 0.75", "166 In2GaZn 166 1.3 0.16 0.16", "167 In3Zn 167 0.8 0.87 0.85", "168 In3 168 1.2 0.35 0.11", "169 In3Zn 169 0.7 1.99 1.15", "170 In2Ga2 170 1.1 0.67 0.33", "171 In2GaZn 170 2.2 0.83 1.23", "172 In3Zn 172 0.9 0.97 0.45", "173 In2GaZn 101 2.8 0.98 2.54"], "after_a_plain_relaxation": {"mean_eV": 1.22, "standard_deviation_eV": 0.59, "mean_by_metals_eV": {"In3Ga": "1.00 at 14 sites", "In4": "1.03 at 12 sites", "In2GaZn": "1.07 at 7 sites", "In2Zn2": "1.08 at 3 sites", "In3": "1.10 at 12 sites", "In3Zn": "1.33 at 22 sites", "In2Ga2": "1.35 at 4 sites", "In2Ga": "1.36 at 15 sites", "InGaZn2": "1.85 at 3 sites"}}}, "O_whose_plain_relaxation_failed_or_spanned_the_cell": {"In2Ga": 1, "In4": 1}, "cell's_gap_eV": {"r²SCAN": 1.34, "HSE06": 2.36, "DD-PBE0": 3.12, "HISS": 3.26, "HSE06, relaxed": 2.43}, "lowest_at_charge_+2": [{"site": "O 146 (In3Ga)", "its_metals_in_the_perfect_film_(and_how_many_O_each_has)": "Ga at 1.96 Å (6 O), In at 2.16 Å (5 O), In at 2.26 Å (6 O), In at 2.27 Å (6 O)", "film's_change": {"furthest_move": "O by 1.13 Å", "move_over_0.5_Å": "7 O and 2 In", "bonds_broken": "4 In–O and 1 Zn–O", "bonds_made": "7 In–O and 1 Zn–O"}, "atoms_within_3.5_Å_xyz": "O 0.78 -1.70 -1.13; In 2.17 -0.27 -0.45; O 1.63 -0.10 1.56; Ga -1.70 1.53 -0.79; In -1.12 -2.10 -0.50; O -2.03 -0.36 -1.48; O -0.58 2.60 0.37; In 0.44 1.59 2.38; O -0.59 1.69 -2.31; O -2.81 0.82 0.85; O -0.95 0.23 2.93; O 2.21 1.62 -1.49; O -2.77 -1.81 0.79; Ga -2.53 -0.51 2.24", "formation_energy_eV": {"r²SCAN": 1.73, "HSE06": 1.98, "DD-PBE0": 2.66, "HISS": 3.15, "HSE06, relaxed": 2.02}}, {"site": "O 168 (In3)", "its_metals_in_the_perfect_film_(and_how_many_O_each_has)": "In at 2.01 Å (5 O), In at 2.12 Å (6 O), In at 2.14 Å (5 O)", "film's_change": {"furthest_move": "O by 1.39 Å", "move_over_0.5_Å": "10 O, 1 In and 2 Zn", "bonds_broken": "7 In–O, 1 Ga–O and 2 Zn–O", "bonds_made": "6 In–O and 2 Zn–O"}, "atoms_within_3.5_Å_xyz": "O -0.28 0.27 1.77; In 1.15 -1.17 0.94; O 1.55 -0.47 -1.25; In -0.29 -0.06 -2.22; In -1.72 1.48 0.54; O -0.23 2.47 -0.37; O -2.18 0.28 -1.27; O 0.46 -2.95 -0.20; O -1.25 -2.49 1.85; O 3.21 0.12 1.03; Zn 0.44 1.87 2.92", "formation_energy_eV": {"r²SCAN": 1.83, "HSE06": 2.07, "DD-PBE0": 2.75, "HISS": 3.15, "HSE06, relaxed": 2.11}}, {"site": "O 168 (In3)", "its_metals_in_the_perfect_film_(and_how_many_O_each_has)": "In at 2.01 Å (5 O), In at 2.12 Å (6 O), In at 2.14 Å (5 O)", "film's_change": {"furthest_move": "Zn by 2.05 Å", "move_over_0.5_Å": "2 Zn, 12 O and 2 In", "bonds_broken": "7 In–O, 1 Ga–O and 5 Zn–O", "bonds_made": "8 In–O and 5 Zn–O"}, "atoms_within_3.5_Å_xyz": "O 1.33 -0.44 -0.87; In 0.75 -1.34 1.08; O -0.30 0.31 2.05; In -0.28 -0.25 -2.18; O -2.12 0.02 -1.23; O -0.15 2.44 -0.21; In -1.71 1.86 0.95; O 0.39 -3.04 -0.33; O -1.21 -2.37 1.59; In 3.33 0.23 -0.98", "formation_energy_eV": {"r²SCAN": 1.84, "HSE06": 2.23, "DD-PBE0": 2.93, "HISS": 3.56, "HSE06, relaxed": 2.3}}, {"site": "O 75 (In2Zn2)", "its_metals_in_the_perfect_film_(and_how_many_O_each_has)": "Zn at 2.04 Å (4 O), Zn at 2.09 Å (4 O), In at 2.15 Å (5 O), In at 2.26 Å (6 O)", "film's_change": {"furthest_move": "In by 1.45 Å", "move_over_0.5_Å": "3 In, 5 O and 1 Zn", "bonds_broken": "7 In–O and 1 Zn–O", "bonds_made": "4 In–O and 5 Zn–O"}, "atoms_within_3.5_Å_xyz": "Zn 0.48 -1.35 1.46; O -0.46 -2.23 -0.28; Zn -0.57 -1.31 -1.99; O -1.17 -0.30 2.35; In 1.63 1.50 -1.46; O 0.88 -0.06 -2.63; In -2.17 1.23 1.37; O 2.94 0.59 0.00; O 1.09 2.88 0.02; O 2.02 -2.32 0.47; O -1.97 2.46 -0.21; O 1.59 -0.21 2.73; O -3.39 -0.35 0.65", "formation_energy_eV": {"r²SCAN": 1.96, "HSE06": 1.86, "DD-PBE0": 2.53, "HISS": 2.62, "HSE06, relaxed": 1.94}, "notes": ["The fit picked this site."]}], "lowest_at_charge_0,_from_229_starts": [{"site": "O 168 (In3)", "trapped_electrons": {"of_the_highest_filled_level": "In with 4 O has 25% (and gains 0.69 e), In with 5 O has 13% (and gains 0.34 e)", "closest_of_those_metals": "In–In at 3.04 Å, against 3.75 in the perfect film"}, "film's_change": {"furthest_move": "In by 0.79 Å", "move_over_0.5_Å": "2 In and 3 O", "bonds_broken": "2 In–O", "bonds_made": "1 In–O"}, "atoms_within_3.5_Å_xyz": "In -0.12 0.01 -1.46; In 0.49 -1.20 1.26; O -0.34 2.20 -0.23; O -2.28 0.34 -1.20; O 2.04 -0.20 -2.07; In -2.23 1.86 0.55; O -0.20 -0.12 3.13; O 0.49 -3.10 -0.11; O -1.05 -1.81 -2.51; O -1.29 -2.49 1.84", "formation_energy_eV": {"r²SCAN": 2.72, "HSE06": 2.63, "DD-PBE0": 2.67, "HISS": 3.2, "HSE06, relaxed": 2.61}, "notes": ["Here, in r²SCAN, the highest filled level lies over the conduction edge or within 0.3 eV of it, so in a larger cell the band may take its electrons."]}, {"site": "O 115 (In2Zn)", "trapped_electrons": {"of_the_highest_filled_level": "In with 4 O has 23% (and gains 0.68 e), In with 5 O has 14% (and gains 0.43 e)", "closest_of_those_metals": "In–In at 3.01 Å, against 3.64 in the perfect film"}, "film's_change": {"furthest_move": "In by 0.35 Å"}, "atoms_within_3.5_Å_xyz": "In -0.90 -1.27 0.65; In 1.61 0.39 0.90; Zn 0.67 1.33 -1.71; O 0.64 2.24 0.00; O 2.43 0.13 -1.40; O -2.99 -0.45 0.31; O 0.21 0.16 -3.18; O -1.46 -0.90 2.75; O 1.54 -2.81 -0.74; In -1.23 3.04 0.62; O -1.89 -2.80 -0.61; O 1.42 0.51 3.12", "formation_energy_eV": {"r²SCAN": 2.8, "HSE06": 2.65, "DD-PBE0": 2.68, "HISS": 3.11, "HSE06, relaxed": 2.65}}, {"site": "O 157 (In3Zn)", "trapped_electrons": {"of_the_highest_filled_level": "In with 4 O has 20% (and gains 0.58 e), In with 4 O has 17% (and gains 0.51 e)", "closest_of_those_metals": "In–In at 2.88 Å, against 3.52 in the perfect film"}, "film's_change": {"furthest_move": "In by 0.44 Å", "bonds_made": "1 In–O"}, "atoms_within_3.5_Å_xyz": "In 0.61 -0.23 1.59; In 1.40 0.71 -1.01; Zn -2.10 0.94 0.90; O -2.43 -0.42 -0.35; In -1.35 -1.74 -1.64; O -1.20 2.50 -0.20; O 0.16 -0.70 -2.71; O -1.33 -0.25 2.47; O 2.71 -0.94 -0.78; O -0.31 -3.00 -0.37; O 0.26 2.02 2.36; O 1.70 -2.12 1.76; In 1.71 -2.76 -0.30", "formation_energy_eV": {"r²SCAN": 2.82, "HSE06": 2.59, "DD-PBE0": 2.61, "HISS": 2.99, "HSE06, relaxed": 2.58}}], "level_(+2/0)_from_the_conduction_edge_eV": {"r²SCAN": 0.5, "HSE06": 0.36, "DD-PBE0": 0.04, "HISS": 0.18, "HSE06, relaxed": 0.32}, "methods_agree_on_its_sign": true, "notes": ["In the search, the defect was undone at 63 minima of charge +2, and the film gained under 0.05 eV at each.", "Of the minima that the fit picked, 2 were converged and kept; 1 moved away or failed, and had the search's energy instead."], "run_times": ["rough r²SCAN relaxations of a search, in our DFT code, 127 runs (173 atoms): 65 to 3,232 s each on 4 vCPUs (AMD EPYC, Intel Xeon).", "relaxations with a learned potential, and not DFT, 2 runs (173 atoms): 56 to 90 s each on one shared H100.", "anneals by molecular dynamics, and relaxations with a learned potential, and not DFT, 2 runs (173 atoms): 379 to 391 s each on one shared H100.", "r²SCAN single points at the search's sites, with the search for lower states, in our DFT code, 7 runs (173 atoms): 2,630 to 8,979 s each on 8 vCPUs (AMD EPYC, Intel Xeon).", "r²SCAN relaxation and single point, in our DFT code, 12 runs (173 to 174 atoms): 171 to 820 s each on 8 vCPUs (AMD EPYC, Intel Xeon).", "single points in HSE06, DD-PBE0, HISS, with the search for lower states, in our DFT code, 9 runs (173 atoms): 43 to 54 s each on one H100.", "HSE06 relaxation and single point, in our DFT code, 6 runs (173 atoms): 24 to 30 s each on one H100.", "single points in HSE06, DD-PBE0, HISS, with the search for lower states, in our DFT code (174 atoms): 44 s on one H200.", "HSE06 relaxation and single point, in our DFT code (174 atoms): 23 s on one H200.", "rough r²SCAN relaxations of a search, in our DFT code (174 atoms): 46 s on 8 vCPUs (AMD EPYC).", "single points in r²SCAN, HSE06, DD-PBE0, HISS, with the search for lower states, in our DFT code (174 atoms): 149 s on one H200.", "single points in HSE06, with the search for lower states, in our DFT code (174 atoms): 43 s on one H200.", "single points in HSE06, DD-PBE0, HISS, with the search for lower states, in our DFT code, 11 runs (173 atoms): 768 to 1,625 s each on 16 vCPUs (AMD EPYC, Intel Xeon).", "HSE06 relaxation and single point, in our DFT code, 5 runs (173 atoms): 432 to 732 s each on 16 vCPUs (AMD EPYC, Intel Xeon).", "the whole cell's rough r²SCAN force constants, by finite differences, in our DFT code, 11 runs (173 atoms): 6,667 to 17,903 s each on 4 vCPUs (AMD EPYC, Intel Xeon).", "the whole cell's rough r²SCAN force constants, by finite differences, in our DFT code, 6 runs (173 atoms): 149 to 187 s each on one H100.", "r²SCAN saddle search and single point, in our DFT code, 9 runs (173 atoms): 217 to 614 s each on 8 vCPUs (AMD EPYC, Intel Xeon).", "HSE06 saddle search and single point, in our DFT code, 7 runs (173 atoms): 735 to 1,867 s each on 16 vCPUs (AMD EPYC, Intel Xeon).", "HSE06 saddle search and single point, in our DFT code, 2 runs (173 atoms): 42 to 45 s each on one H100.", "the molecule O₂ in each method, in our DFT code (2 atoms): 58 s on one H200."]}